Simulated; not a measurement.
{"formula": "RbHgF4", "space_group": "C2/c", "property": "relaxed structure and formation energy", "method": {"name": "r²SCAN", "program": "dft", "known_error": "On oxides and halides in our tests, it missed measured formation enthalpies by 0.07 eV per atom and volumes by 1% on average. Its competing phases and elements may have used any of our builds. Put on one zero, their energies agreed within 0.13 meV per atom in nine of ten, but about one magnetic run in fifty ended in another state."}, "notes": ["The values with spin–orbit coupling rest on a further run, with no atom moved and the spins started along c. All the others leave it out.", "The hull is built from a list of measured and predicted phases of these elements, in the same method. Most of those were relaxed by a learned potential and then loosely by DFT, which in a few left the potential's cell as it was.", "A label such as F1 counts that element's sites, in the structure's order.", "The formation energy is relative to bcc Rb, solid Hg and F₂ molecules.", "Our list of phases has no other structure of this formula, so none was compared.", "Its gap is called direct or indirect in the zone of the magnetic cell, which is twice as large as the crystal's primitive cell and folds its bands.", "r²SCAN can choose the wrong magnetic order, or give one to a crystal that really has none."], "caution": "Some of these results are doubtful; see the notes after them.", "values": {"formation_energy_eV_per_atom": -1.924, "energy_above_hull_meV_per_atom": 0, "cohesive_energy_eV_per_atom": 2.71, "band_gap_eV": 0.95, "gap_is_direct": false, "least_direct_gap_eV": 0.99, "density_g_per_cm3": 5.44, "volume_Å3_per_atom": 18.43, "magnetic_order": "antiferromagnetic", "kind_of_order_is_decided_in_this_method": false, "net_moment_μB_per_formula_unit": 0.0, "formation_energy_with_spin_orbit_eV_per_atom": -1.933, "band_gap_with_spin_orbit_eV": 0.91, "dimensions_of_bonding": 3, "is_polar": false, "nearest_neighbours_Å": {"Hg–F": 2.03, "Rb–F": 2.77}, "neighbours": {"Rb": "8 F at 2.77 to 2.96 Å", "Hg": "6 F (2 at 2.03, 2 at 2.08 and 2 at 2.62 Å) [HgF₄ square]", "F1": "1 Hg at 2.03 Å and 2 Rb at 2.77 and 2.81 Å", "F2": "2 Hg at 2.08 and 2.62 Å (127° apart) and 2 Rb at 2.90 and 2.96 Å"}, "shortest_distances_of_other_pairs_Å": {"Rb–Rb": 3.99}, "lowest_mixture_of_other_formulas": [{"formula": "Rb2HgF6", "space_group": "P-3m1", "share_of_atoms": 0.75, "formation_energy_eV_per_atom": -2.011, "structure_is_from": "OQMD"}, {"formula": "HgF2", "space_group": "Fm-3m", "share_of_atoms": 0.25, "formation_energy_eV_per_atom": -1.614, "structure_is_from": "the Materials Project"}], "energy_above_that_mixture_meV_per_atom": -12}, "structure": {"cell": {"a": 13.599, "b": 5.877, "c": 6.037, "beta": 113.57}, "sites": [["Rb", "4e", 0, 0.2215, 0.25], ["Hg", "4c", 0.25, 0.25, 0], ["F", "8f", 0.1112, 0.3938, 0.9805], ["F", "8f", 0.1688, 0.0583, 0.691]], "relaxed_in": "r²SCAN", "before_relaxation": {"source": "a calculated one from the Alexandria database", "space_group": "C2/c", "cell": {"a": 13.748, "b": 6.073, "c": 6.206, "beta": 113.74}, "sites": [["Rb", "4e", 0, 0.2277, 0.25], ["Hg", "4c", 0.25, 0.25, 0], ["F", "8f", 0.1089, 0.39, 0.9758], ["F", "8f", 0.1686, 0.058, 0.6933]]}}, "notes_on_the_results": {"notes": ["DFT reaches this structure both by itself and after a learned potential has taken the relaxation's first steps. No distortion of lower symmetry was looked for, except any that an order of spins or orbitals brings, so the crystal may be unstable against one.", "Through its 6 F, Hg shares corners with 4 Hg (Hg–F–Hg 127°). That count leaves out Rb.", "The magnetic order is undecided, since the lowest states are too close to rank with confidence.", "The gap depends on the order: in r²SCAN and on the same k-points, another state, with a net moment of 1.0 μB per formula unit, has a gap that is 0.06 eV narrower.", "At its size, the gap in r²SCAN is typically 20 to 40% too narrow, by our tests, and can be under half the real one."]}, "run_times": {"relaxation_and_ground_state": ["The learned potential PET-MAD, first guess at the structure, which DFT may not use (12 atoms): 13 s on 4 vCPUs (AMD EPYC).", "r²SCAN single point, 9 runs (12 atoms): from 7 s (48 k-points, spin-polarised, light settings) to 30 s (48 k-points, spin-polarised) on 4 vCPUs, summing to 2.2 min.", "r²SCAN single point, 12 runs (spin-polarised): from 5 s (24 atoms, 24 k-points, light settings) to 23 s (24 atoms, 96 k-points) on 16 vCPUs, summing to 2.4 min.", "r²SCAN relaxation, 2 runs (12 atoms, spin-polarised): 18 s (48 k-points, 6 steps) and 25 s (96 k-points, 7 steps) on 16 vCPUs (Intel Xeon).", "r²SCAN single point with band energies, 3 runs (24 atoms, spin-polarised): from 15 s (24 k-points, bands at 15 k-points) to 2.0 min (96 k-points, bands at 109 k-points) on 16 vCPUs (AMD EPYC), summing to 2.5 min.", "r²SCAN+SOC single point with band energies (24 atoms, 24 k-points, bands at 15 k-points): 64 s on 16 vCPUs (Intel Xeon).", "Together these used 1.9 vCPU-hours."]}}